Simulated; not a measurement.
{"formula": "MnV2O4", "space_group": "Fd-3m", "property": "the elastic constants, and the bulk, shear and Young's moduli, in a hybrid", "method": {"name": "small strains in a hybrid, starting from the crystal as relaxed in r²SCAN0", "program": "dft", "run_in": "r²SCAN0", "in_general": "The crystal is strained slightly along each independent direction, in the hybrid that relaxed it and its own magnetic order. Each cell's atoms are relaxed on a coarse k-mesh, and r²SCAN's change of stress on a fine one corrects for that, except in a magnetic or correlated insulator, or where a strain nearly closes r²SCAN's gap. The moduli are Hill's means at 0 K. The DFT code relaxes the crystal and each strained cell's atoms, and gives the stresses. Our own scripts combine them and fit the constants."}, "caution": "Some of these results are doubtful; see the notes after them.", "structure": {"origin_choice": 2, "cell": {"a": 8.496}, "sites": [["Mn", "8a", 0.125, 0.125, 0.125], ["V", "16d", 0.5, 0.5, 0.5], ["O", "32e", 0.2632, 0.2632, 0.2632]], "relaxed_in": "r²SCAN0", "starting_structure": "a measured one from the Crystallography Open Database"}, "values": {"bulk_modulus_in_GPa": null, "shear_modulus_in_GPa": null, "Young's_modulus_in_GPa": null}, "notes_on_the_results": {"notes": ["There are no reliable elastic constants in r²SCAN0. A strained cell lies 4.8 meV per atom lower than it would if its stress were linear in the strain, so the stresses give no reliable elastic constants. That can happen where a strain lets an open shell's orbitals or spins settle into another state, or where the crystal is near an instability.", "A linear fit to the stresses all the same gives, in GPa, C₁₁ = 222, C₁₂ = 167, C₄₄ = 85.3 (atoms relaxed under strains of about 1%, averaged over magnetic domains). Hill's mean of those gives a bulk modulus of 185 GPa and a shear modulus of 54.2 GPa. These numbers may be far off, and don't count as results."]}, "run_times": {"this_calculation": ["r²SCAN0 relaxation in a fixed cell for the elastic constants, 5 runs (14 atoms, 4×4×4 k-mesh, spin-polarised): from 67 s (2 steps) to 4.8 min (7 steps) on 16 vCPUs (AMD EPYC), summing to 16 min."]}}